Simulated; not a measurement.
{"formula": "ZnGa2O4", "space_group": "Fd-3m", "property": "the elastic constants, and the bulk, shear and Young's moduli, in a hybrid", "method": {"name": "small strains in a hybrid, starting from the crystal as relaxed in PBE0", "program": "dft", "run_in": "PBE0", "as_run": ["The DFT code strained the relaxed crystal in PBE0. Its stresses are corrected for a coarse k-mesh by runs of r²SCAN."], "in_general": "The crystal is strained slightly along each independent direction, in the hybrid that relaxed it and its own magnetic order. Each cell's atoms are relaxed on a coarse k-mesh, and r²SCAN's change of stress on a fine one corrects for that, except in a magnetic or correlated insulator, or where a strain nearly closes r²SCAN's gap. The moduli are Hill's means at 0 K. The DFT code relaxes the crystal and each strained cell's atoms, and gives the stresses. Our own scripts combine them and fit the constants."}, "notes": ["The DFT code strained the relaxed crystal in PBE0. Its stresses are corrected for a coarse k-mesh by runs of r²SCAN."], "values": {"bulk_modulus_in_GPa": 197, "shear_modulus_in_GPa": 89, "Young's_modulus_in_GPa": 232}, "structure": {"origin_choice": 2, "cell": {"a": 8.334}, "sites": [["Zn", "8a", 0.125, 0.125, 0.125], ["Ga", "16d", 0.5, 0.5, 0.5], ["O", "32e", 0.2619, 0.2619, 0.2619]], "relaxed_in": "PBE0", "starting_structure": "a calculated one from the Materials Project"}, "notes_on_the_results": {"notes": ["Elastic constants in GPa (atoms relaxed under strains of about 1%): C₁₁ = 273, C₁₂ = 160, C₄₄ = 121.", "A polycrystal, by Hill's mean: bulk modulus 197 GPa, shear modulus 89.1 GPa, Young's modulus 232 GPa, Poisson's ratio 0.30.", "Held at the hybrid's lattice and not its own, and with its atoms relaxed, r²SCAN gives a bulk modulus of 196 GPa and a shear modulus of 87.1 GPa."]}, "run_times": {"this_calculation": ["r²SCAN relaxation in a fixed cell for the elastic constants (14 atoms, 5×5×5 k-mesh, 3 steps): 10 s on 4 vCPUs (AMD EPYC).", "r²SCAN relaxation in a fixed cell for the elastic constants, 2 runs (14 atoms, 5×5×5 k-mesh, 5 steps): 22 to 25 s each on 16 vCPUs (AMD EPYC).", "PBE0 relaxation in a fixed cell for the elastic constants, 2 runs (14 atoms, 3×3×3 k-mesh, 3 steps): 31 to 65 s each on 16 vCPUs (AMD EPYC).", "r²SCAN single point for the elastic constants, 4 runs (14 atoms): from 2 s (3×3×3 k-mesh) to 11 s (5×5×5 k-mesh) on 4 vCPUs (AMD EPYC), summing to 22 s.", "Together these used 40 vCPU-minutes."]}}